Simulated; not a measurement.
{"formula": "Ca2PtGa3", "space_group": "P6_3/mmc", "property": "optical response and colour of a metal", "method": {"name": "r²SCAN", "program": "dft", "known_error": "In our tests on 21 metals, its reflectance near 633 nm missed the measured one by 4 percentage points in the median, but by 19 to 28 in copper, TiN and AuAl₂, and in an earlier test by 38 in VN."}, "notes": ["The spectrum is that of independent particles, without local fields or spin–orbit coupling. The free electrons' damping isn't calculated, but taken as 0.1 eV. The transitions between bands are smeared by 0.1 eV, and their lifetimes, which would smooth peaks and dips, are left out.", "A reflectance is a flat surface's at normal incidence, and the colour is that of its mirror reflection in daylight. They and ε are means over polarisations. The film is free-standing and has that mean ε, and the sunlight is AM1.5G. The sphere is far smaller than the wavelength, and a value for a range is a mean over photon energy.", "The lowest plasmon is taken as the first energy at which ε₁ rises through zero with an ε₂ under 2, or under 5 if that zero is sharp. The strongest peak of energy loss can lie far higher. Over 8 eV ε₁ often grazes zero, so the plasmon can be many eV wide, and another zero could have counted. Its energy hasn't been tested against measurement."], "caution": "The crystal's structure or ground state is in some doubt; see the notes after the results.", "values": {"unscreened_plasma_energy_of_free_electrons_eV": 3.6, "least_unscreened_plasma_energy_over_polarisations_eV": 2.99, "polarisation_of_plasmon_and_onset": "across c", "lowest_plasmon_eV": 13.76, "interband_onset_eV": null, "reflectance_percent": {"450 nm": 52, "550 nm": 53, "633 nm": 58, "650 nm": 59}, "permittivity_at_633_nm": {"ε1": -2.9, "ε2": 23}, "interband_ε2": {"0.5 eV": 29, "0.75 eV": 24, "1 eV": 29, "1.25 eV": 29, "1.5 eV": 28, "2 eV": 22, "3 eV": 16, "5 eV": 7.4}, "plasmonic_quality_−ε1/ε2_at_633_nm": 0.13, "colour_CIELAB": {"L*": 78, "a*": 3, "b*": 2, "C*": 3}, "sunlight_absorbed_by_an_opaque_piece_percent": 43, "daylight_through_a_10_nm_film_percent": 23, "width_of_hyperbolic_range_eV": 0.0, "absorption_of_a_small_sphere_in_water_um2_per_um3": {"400 to 700 nm": 15, "700 to 1350 nm": 4.4}, "mean_interband_ε2_from_800_to_2500_nm": 27}, "structure": {"cell": {"a": 5.533, "c": 8.656}, "sites": [["Ca", "4f", "1/3", "2/3", 0.056], ["Pt", "2a", 0, 0, 0], ["Ga", "6h", 0.8347, 0.6694, 0.25]], "relaxed_in": "r²SCAN", "starting_structure": "a calculated one from the Alexandria database"}, "ground_state": {"method": "r²SCAN", "program": "dft", "energy_above_hull_meV_per_atom": 16, "magnetic_order": "none"}, "notes_on_the_results": {"notes": ["The free electrons' plasma energy is 3.60 eV (3.9 across c and 3.0 along c). The plasmon is given for light polarised across c, where the crystal conducts best. That polarisation's ε₁ first rises through zero at 0.88 eV, but with an ε₂ of 18 that is too damped to count as a plasmon. The lowest zero that is sharp, or has little loss, is the plasmon at 13.76 eV.", "Up to 8 eV, the mean ε₂ of the transitions between bands has a local peak of 29 at 1.1 eV. For light polarised across c, the ε₂ of the transitions between bands is already over 1 at 0.3 eV, the lowest energy that is looked at, so no onset is given. A clear window, in which it stays under 1 just above the plasmon, is looked for only where the plasmon lies under 5 eV.", "At 633 nm, depending on the polarisation, it reflects 61% across c and 53% along c, a contrast of 7 points by the unrounded values.", "The absorption of a small sphere of it in water has no strong, clear peak between 0.5 and 5 eV, but rises to 72 μm² per μm³ by 5 eV. The sphere's plasmon needs ε₁ near −3.5 and a small ε₂.", "From 2.18 eV to 3.10 eV, ε₁ is negative for one polarisation and positive for another, and that is the widest of several such stretches. But to count as hyperbolic it has to be larger in size than ε₂ in both, and no such range is 0.05 eV wide. Within that stretch it comes nearest at 2.56 eV, where ε is −6.4 + 17i across c and 6.2 + 9.5i along c.", "The remaining notes are on the crystal's structure and ground state.", "Another structure of this formula, one from Alexandria in space group Cm, lies 13 meV per atom below the crystal."]}, "run_times": {"this_property": ["r²SCAN single point with independent-particle optics (12 atoms, 320 k-points, 175 bands, k·p interpolation between the k-points): 90 s on 4 vCPUs (AMD EPYC)."]}}